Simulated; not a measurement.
{"formula": "CsK2TeF", "space_group": "P4/mmm", "property": "refractive index and optical absorption", "method": {"name": "r²SCAN+rVV10 by independent particles, moved to HSE06's gap, without excitons, local fields, phonons or spin–orbit coupling", "program": "dft", "known_error": "In our tests on 54 crystals with direct gaps over 1.2 eV, it missed the refractive index measured below the gap by 3% on average, while Abbe numbers were about a quarter too high, and absorption near the edge was often only half the measured."}, "notes": ["If p, d or f levels of Te form a band edge, spin–orbit coupling mixes them, which can shrink the spread between polarisations.", "The onsets share the error of HSE06's gap. In our tests on 150 semiconductors to which it gave 1 to 4 eV, HSE06 missed the measured gap by 0.3 eV on average, and was up to about 1 eV too narrow in ionic ones.", "The remaining notes are on the crystal's structure and ground state.", "The gap in r²SCAN+rVV10 is typically 20 to 30% too narrow, by our tests.", "With spin–orbit coupling a gap in r²SCAN+rVV10 is usually too narrow, so it needn't be nearer the real one than the gap without."], "caution": "Some of these results are doubtful; see the notes after them.", "structure": {"cell": {"a": 5.394, "c": 5.572}, "sites": [["Cs", "1a", 0, 0, 0], ["K", "2e", 0, 0.5, 0.5], ["Te", "1c", 0.5, 0.5, 0], ["F", "1b", 0, 0, 0.5]], "relaxed_in": "r²SCAN+rVV10", "starting_structure": "a calculated one from the Alexandria database"}, "values": {"refractive_index_at_long_wavelengths": 1.93, "electronic_permittivity": 3.73, "refractive_index_at_589_nm": 2.04, "refractive_index_at_589_nm_by_polarisation": {"across c": 2.03, "along c": 2.06}, "birefringence_at_long_wavelengths": 0.021, "birefringence_at_589_nm": 0.037, "abbe_number": 11, "onset_of_direct_absorption_at_1_per_μm_eV": 3.04, "onset_above_band_gap_eV": 0.16, "onset_of_direct_absorption_at_10_per_μm_eV": 3.63, "direct_absorption_at_589_nm_per_μm": 0, "efficiency_of_an_ideal_solar_cell_0.5_μm_thick_by_direct_absorption_percent": 4.4}, "ground_state": {"method": "r²SCAN+rVV10", "program": "dft", "energy_above_hull_meV_per_atom": 50, "magnetic_order": "none"}, "notes_on_the_results": {"notes": ["Every transition is moved up by 0.33 eV, which makes the least direct gap 2.89 eV, as in HSE06. That is also its band gap.", "The transition across r²SCAN+rVV10's least direct gap, at Γ, is allowed: its Kane energy 2|p|²/m is 1.78 eV, as a mean over polarisations (2.7 across c and 0.00 along c). That is summed over the 2 transitions within about 0.03 eV of the lowest.", "Some polarisation reaches 1 per μm at 2.96 eV, and at 3.19 eV all of them do, a spread of 0.24 eV. By axis, it is first reached at 2.96 eV across c and 3.19 eV along c.", "Up to 10 eV, the mean ε₂, smoothed by 0.1 eV, has a peak of 6.3 at 5.2 eV.", "Sunlight (AM1.5G) offers 2.5 mA/cm² above the band gap of 2.89 eV, of which a film 500 nm thick on a mirror, with no reflection at its front, absorbs 1.9. With only the radiative loss of a perfect absorber with that gap, a film's efficiency would be 4.4%.", "Spin–orbit coupling, which is left out, narrows the least direct gap by 0.27 eV, and may move the onsets by as much. The Abbe number would be lower, with the edge so near to blue light."]}, "run_times": {"this_property": ["HSE06 single point with band energies (5 atoms, 54 k-points, bands at 3 k-points): 10 s on 16 vCPUs (Intel Xeon).", "r²SCAN+rVV10 single point with independent-particle optics (5 atoms, 96 k-points, 48-point k-mesh for the optics, 54 bands, k·p interpolation between the k-points): 24 s on 4 vCPUs (Intel Xeon).", "r²SCAN+rVV10 single point with independent-particle optics (5 atoms, 96 k-points, 1 k-point for the optics, 13 empty bands): 13 s on 4 vCPUs (Intel Xeon).", "Together these used 5.1 vCPU-minutes."]}}